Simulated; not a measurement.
{"material": "amorphous Sn₆₁Al₂₁Mg₁₈ oxide", "family": "amorphous oxide semiconductors", "design": {"base": "Sn", "second": "Al", "second_percent": 21, "third": "Mg", "third_percent": 18, "fourth": null, "fourth_percent": 0}, "nominal_atomic_percent": {"Al": 7.73, "Mg": 6.63, "O": 63.17, "Sn": 22.47}, "method": "One cell of this glass, which learned potentials quenched from the melt and DFT then relaxed. One cell's values scatter about the glass's. Springs kept the hot anions from pairing. So fast a quench leaves more disorder than a real glass has, and the composition may really crystallise or unmix. VASP then calculated the cells in r²SCAN+rVV10 at one k-point, without spin. A cell counts as relaxed if no force is over 0.15 eV/Å. A learned potential proposes how the ions follow a strain or a field, and directions in which it slides are pinned. That can leave one cell's modulus a fifth too high. The moduli are Voigt's averages, an upper bound. Neighbours are counted within 1.32 times the cation's usual distance to its three nearest anions, and their means are over the cations. The mean bond length averages each kind of bond's median. The formation energy is from the elements' crystals and molecules, whose runs had their own cutoff and k-meshes, with no correction. The electrons' responses are plain r²SCAN's. The spectrum is of independent electrons on a finer mesh, with the empty bands raised by HSE06's shift. Tauc's line is fitted where α is 30,000 to 200,000 per cm, and no gap is given where it ends well below the cells' lowest transitions. The index is at 633 nm, from ε∞ in a finite field, with that spectrum's dispersion.", "check_against_measurements": {"summary": "Against measurements on dense films and bulk glasses of oxides and oxynitrides, this method's mean error, and its root-mean-square error in a change, were: density 1% low and 5% (45 cases); Young's modulus 18% low and 21% (29 cases); index 1% high and 3% (34 cases); dielectric constant κ 3% low and 37% (76 cases); Tauc gap 13% low and 23% (31 cases, and 1 with no value). Over amorphous materials of all sorts, they were 1% high and 2% for 50 bond lengths, and 1% high and 13% for 53 coordination numbers. No formation energy or thermal conductivity was compared.", "properties": {"density": {"bar": "met", "least_change_taken_as_resolved": "12%"}, "Young's modulus": {"bar": "missed, with an error in a change of 21% (23% among films), against a bar of 11% and 64% for predicting no change", "least_change_taken_as_resolved": "26%"}, "refractive index": {"bar": "missed, with an error in a change of 4.1% among films, against a bar of 3.5% and 19% for predicting no change", "least_change_taken_as_resolved": "7%"}, "dielectric constant κ": {"bar": "missed, with an error in a change of 37% (45% among films), against a bar of 15% and 90% for predicting no change", "least_change_taken_as_resolved": "57%"}, "mean bond length": {"bar": "missed, with an error in a change of 2.7% among films, against a bar of 2% and 22% for predicting no change", "least_change_taken_as_resolved": "4%"}, "mean coordination number": {"bar": "missed, with an error in a change of 13% (15% among films), against a bar of 10% and 69% for predicting no change", "least_change_taken_as_resolved": "17%"}}}, "atoms_in_the_cell": {"Al": 8, "Mg": 7, "O": 65, "Sn": 23}, "density_g_per_cm3": 5.495, "youngs_modulus_gpa": 117.012, "mean_coordination": 5.342, "mean_bond_length_angstrom": 2.003, "formation_energy_ev_per_atom": -2.185, "static_dielectric_constant": 14.487, "refractive_index": 1.937, "bulk_modulus_gpa": 102.751, "shear_modulus_gpa": 44.654, "electronic_dielectric_constant": 3.614, "hse06_gap_between_levels_at_gamma_ev": 2.951, "failures": [], "structure_from_the_learned_potential": {"cubic_cell_side_angstrom": 10.788, "positions_angstrom": {"Al": [[7.585, 4.338, 2.862], [7.523, 10.125, 2.307], [9.478, 2.263, 3.177], [4.323, 10.067, 8.645], [9.922, 2.149, 7.7], [0.212, 7.902, 5.701], [6.462, 2.023, 9.756], [6.99, 6.224, 5.197]], "Mg": [[1.441, 4.568, 7.492], [4.337, 3.707, 4.239], [2.561, 9.577, 6.341], [10.058, 7.967, 2.869], [8.058, 4.135, 8.207], [1.77, 4.013, 0.904], [4.892, 8.735, 0.672]], "O": [[5.374, 6.77, 0.926], [7.084, 4.922, 1.025], [3.772, 0.529, 9.867], [9.117, 5.644, 9.037], [3.764, 7.853, 3.108], [1.11, 10.53, 9.943], [5.692, 10.112, 7.408], [1.015, 4.645, 5.493], [4.096, 1.901, 2.896], [7.921, 3.022, 9.843], [7.387, 7.43, 9.639], [7.902, 5.325, 6.486], [5.542, 1.172, 5.509], [6.619, 0.758, 1.687], [3.102, 0.345, 7.486], [0.779, 8.993, 7.011], [9.411, 6.934, 1.122], [2.357, 10.555, 4.538], [1.459, 5.923, 1.757], [4.11, 5.835, 9.342], [3.732, 4.617, 1.097], [9.444, 9.954, 10.36], [1.426, 5.502, 9.359], [10.131, 6.705, 6.685], [5.492, 2.025, 8.215], [4.8, 3.735, 6.26], [10.328, 0.546, 7.078], [0.494, 7.87, 9.602], [7.028, 8.88, 1.089], [8.249, 2.401, 7.164], [5.325, 6.143, 5.731], [2.388, 2.34, 0.25], [8.547, 3.158, 1.942], [4.11, 10.17, 1.711], [1.742, 0.453, 2.035], [10.659, 4.301, 0.386], [10.143, 1.432, 1.501], [7.343, 7.754, 6.038], [5.496, 9.432, 9.819], [10.641, 2.046, 9.336], [6.212, 3.43, 3.567], [5.326, 2.681, 0.115], [1.27, 3.339, 2.788], [3.075, 7.823, 0.295], [8.265, 1.081, 3.846], [1.777, 7.786, 4.908], [2.868, 2.572, 5.125], [9.065, 3.809, 4.158], [8.751, 9.007, 8.113], [6.413, 9.913, 3.716], [10.724, 1.449, 4.271], [10.389, 6.358, 4.078], [10.297, 3.824, 7.329], [10.01, 8.977, 4.722], [7.384, 0.59, 9.225], [4.273, 8.734, 5.587], [2.503, 2.927, 8.022], [0.903, 8.78, 2.02], [3.278, 5.381, 3.803], [7.842, 10.458, 6.07], [3.258, 8.695, 8.232], [9.223, 9.728, 2.317], [7.368, 6.005, 3.523], [6.246, 4.712, 8.795], [2.959, 6.042, 6.965]], "Sn": [[9.583, 0.039, 5.18], [7.428, 6.883, 0.887], [3.9, 2.03, 6.758], [6.157, 9.342, 5.604], [2.587, 9.498, 2.859], [1.993, 1.457, 9.31], [1.916, 1.613, 3.71], [8.434, 7.068, 7.777], [4.75, 5.223, 7.53], [6.159, 1.409, 3.544], [5.346, 4.769, 10.696], [6.876, 0.999, 7.182], [7.484, 9.47, 9.806], [9.48, 2.758, 0.183], [10.783, 10.36, 1.098], [10.628, 9.617, 8.638], [10.527, 6.125, 10.376], [3.42, 6.46, 1.731], [3.983, 1.271, 0.966], [9.807, 4.897, 5.651], [2.522, 7.209, 9.246], [3.537, 6.939, 5.134], [1.185, 5.172, 3.608]]}}, "structure_relaxed_by_dft": {"cubic_cell_side_angstrom": 10.789, "positions_angstrom": {"Al": [[7.589, 4.346, 2.855], [7.512, 10.11, 2.305], [9.481, 2.268, 3.177], [4.326, 10.066, 8.647], [9.933, 2.146, 7.7], [0.21, 7.906, 5.71], [6.462, 2.025, 9.751], [6.992, 6.219, 5.201]], "Mg": [[1.454, 4.571, 7.492], [4.332, 3.709, 4.228], [2.563, 9.581, 6.344], [10.052, 7.961, 2.876], [8.071, 4.138, 8.208], [1.773, 4.012, 0.898], [4.891, 8.732, 0.674]], "O": [[5.371, 6.769, 0.938], [7.077, 4.92, 1.029], [3.772, 0.519, 9.872], [9.129, 5.646, 9.046], [3.755, 7.85, 3.107], [1.106, 10.538, 9.951], [5.682, 10.127, 7.405], [1.028, 4.658, 5.495], [4.104, 1.901, 2.899], [7.922, 3.022, 9.839], [7.378, 7.421, 9.638], [7.906, 5.318, 6.484], [5.544, 1.184, 5.506], [6.626, 0.754, 1.687], [3.096, 0.351, 7.489], [0.784, 8.989, 7.02], [9.409, 6.936, 1.12], [2.362, 10.553, 4.537], [1.449, 5.921, 1.736], [4.114, 5.836, 9.343], [3.734, 4.612, 1.097], [9.438, 9.952, 10.371], [1.434, 5.5, 9.363], [10.122, 6.71, 6.685], [5.494, 2.041, 8.211], [4.784, 3.747, 6.257], [10.33, 0.542, 7.077], [0.492, 7.873, 9.601], [7.031, 8.872, 1.087], [8.256, 2.399, 7.167], [5.322, 6.141, 5.717], [2.395, 2.341, 0.246], [8.548, 3.164, 1.939], [4.116, 10.17, 1.717], [1.741, 0.453, 2.031], [10.661, 4.294, 0.381], [10.137, 1.426, 1.507], [7.324, 7.747, 6.064], [5.5, 9.423, 9.818], [10.643, 2.045, 9.336], [6.216, 3.44, 3.567], [5.328, 2.679, 0.115], [1.27, 3.338, 2.787], [3.074, 7.825, 0.288], [8.26, 1.112, 3.873], [1.77, 7.785, 4.913], [2.867, 2.57, 5.124], [9.084, 3.817, 4.153], [8.755, 8.996, 8.126], [6.423, 9.902, 3.724], [10.726, 1.44, 4.261], [10.388, 6.359, 4.073], [10.308, 3.821, 7.328], [10.011, 8.976, 4.728], [7.374, 0.587, 9.225], [4.273, 8.736, 5.579], [2.509, 2.932, 8.029], [0.896, 8.775, 2.023], [3.269, 5.386, 3.798], [7.845, 10.45, 6.082], [3.265, 8.697, 8.221], [9.219, 9.735, 2.342], [7.386, 6.012, 3.525], [6.261, 4.729, 8.791], [2.963, 6.054, 6.971]], "Sn": [[9.575, 0.042, 5.178], [7.426, 6.879, 0.876], [3.897, 2.036, 6.758], [6.155, 9.343, 5.612], [2.585, 9.497, 2.854], [1.995, 1.455, 9.309], [1.915, 1.609, 3.71], [8.428, 7.059, 7.785], [4.761, 5.234, 7.527], [6.165, 1.416, 3.544], [5.344, 4.77, 10.695], [6.875, 1.006, 7.175], [7.486, 9.47, 9.804], [9.481, 2.753, 0.183], [10.773, 10.358, 1.106], [10.63, 9.62, 8.644], [10.543, 6.126, 10.387], [3.412, 6.459, 1.724], [3.983, 1.269, 0.967], [9.819, 4.899, 5.653], [2.525, 7.211, 9.237], [3.53, 6.941, 5.133], [1.179, 5.173, 3.599]]}}, "run_times": ["melt and quench on the learned potential PET-MAD-S 1.6 (with VASP's single points, to correct its pressure), 6 runs (101 to 103 atoms): 3,691 to 4,917 s each on 16 vCPUs (AMD EPYC).", "r²SCAN+rVV10 relaxation in VASP, 6 runs (101 to 103 atoms): 361 to 2,819 s each on 16 vCPUs (AMD EPYC).", "r²SCAN response to a field in VASP, 4 runs (101 to 103 atoms): 1,392 to 2,432 s each on 16 vCPUs (AMD EPYC, Intel Xeon).", "r²SCAN+rVV10 force constants in VASP, 4 runs (101 to 103 atoms): 781 to 900 s each on 16 vCPUs (AMD EPYC).", "r²SCAN+rVV10 elastic constants in VASP, 6 runs (101 to 103 atoms): 916 to 1,452 s each on 16 vCPUs (AMD EPYC, Intel Xeon).", "HSE06 levels in VASP, 4 runs (101 to 103 atoms): 197 to 339 s each on 16 vCPUs (AMD EPYC, Intel Xeon).", "r²SCAN optical spectrum in VASP, 4 runs (101 to 103 atoms): 1,327 to 2,115 s each on 16 vCPUs (AMD EPYC, Intel Xeon)."]}